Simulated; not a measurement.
{"formula": "Bi2ZnO4", "space_group": "C2/m", "property": "dielectric response", "method": {"name": "r²SCAN perturbation theory, at 0 K", "program": "dft", "known_error": "In our tests of r²SCAN on salts of Pb or Bi, without spin–orbit coupling, no electronic permittivity under 10 was compared with a measurement."}, "notes": ["The indices and the reflectance, at normal incidence, hold well below the gap and above the vibrations, and the polarisability is by Clausius and Mossotti's relation. A single permittivity is a mean over directions, and the single index and the reflectance follow from the mean electronic permittivity. The principal indices are listed lowest first, and the birefringence is their spread.", "Tensors have x along a and y in the plane of a and b, and a Born tensor is that of the atom at its site's listed position, with a row for each direction of the field. An element's sites are numbered in the structure's order.", "The listed frequencies are harmonic, at Γ and transverse, with each degenerate set given once. Stability away from Γ wasn't calculated.", "The remaining notes are on the crystal's structure and ground state.", "The gap of an oxide of Zn, Cd, In or tetravalent Sn in r²SCAN is often half the real one."], "caution": "Some of these results are doubtful; see the notes after them.", "structure": {"cell": {"a": 10.321, "b": 3.416, "c": 6.657, "beta": 116.09}, "sites": [["Bi", "4i", 0.2024, 0, 0.7278], ["Zn", "2a", 0, 0, 0], ["O", "4i", 0.1691, 0, 0.2997], ["O", "4i", 0.376, 0, 0.0575]], "relaxed_in": "r²SCAN", "starting_structure": "a calculated one from the Alexandria database"}, "values": {"static_permittivity": null, "electronic_permittivity": 5.33, "ionic_permittivity": null, "refractive_index": 2.31, "principal_refractive_indices": [2.147, 2.337, 2.434], "birefringence": 0.286, "reflectance_below_the_gap": 0.156, "electronic_polarisability_Å3_per_formula_unit": 14.9, "static_permittivity_tensor": null, "electronic_permittivity_tensor": [[4.81, 0, -0.36], [0, 5.92, 0], [-0.36, 0, 5.26]], "born_charges_e": [{"site": "Bi", "mean": 3.9, "tensor": [[2.79, 0, -1.01], [0, 4.86, 0], [-1.0, 0, 4.05]]}, {"site": "Zn", "mean": 2.42, "tensor": [[3.08, 0, 0.51], [0, 2.52, 0], [0.41, 0, 1.65]]}, {"site": "O1", "mean": -2.55, "tensor": [[-2.12, 0, 0.31], [0, -3.28, 0], [0.68, 0, -2.24]]}, {"site": "O2", "mean": -2.56, "tensor": [[-2.21, 0, 0.44], [0, -2.84, 0], [0.12, 0, -2.64]]}], "infrared_active_frequencies_cm-1": [26, 103, 129, 133, 269, 373, 400, 465, 524], "permittivity_that_each_adds": null, "other_optical_frequencies_cm-1": [56, 105, 130, 273, 283, 387, 400, 475, 499], "highest_polar_longitudinal_frequency_cm-1": 588}, "ground_state": {"method": "r²SCAN", "program": "dft", "energy_above_hull_meV_per_atom": 61, "magnetic_order": "none"}, "notes_on_the_results": {"notes": ["Light that passes straight through the layers has indices of 2.187 and 2.434, which differ by 0.246.", "The static permittivity is too unsure to count as a result. It rests on a polar vibration so soft, at 26 cm⁻¹, that a small error in the forces would change it by more than a fifth. As calculated, the static permittivity would be 488 along b, and from 9.98 to 63.4 in the plane of a and c, with a mean of 187. The polar vibrations' mean frequency, weighted by what each adds and taken over inverse squares, is only roughly 29 cm⁻¹.", "The lowest optical vibration's kinetic energy is 78% Zn and 19% O, and the highest one's 96% O.", "The structure's symmetry forbids piezoelectricity.", "The remaining notes are on the crystal's structure and ground state.", "The crystal's relaxation moved far from the starting structure.", "The crystal's relaxation began in space group C2/c with 14 atoms in the primitive cell, and ended within 0.03 Å of the higher symmetry of space group C2/m.", "Another structure of this formula, one built by analogy with a form of ZnSb₂O₄, in space group P4_2/mbc, lies 12 meV per atom below the crystal."]}, "run_times": {"this_property": ["r²SCAN DFPT Γ-point phonons, permittivity and Born charges with their ground state (7 atoms, 144 k-points, further k-points of its own for the field's response): 24 s on 16 vCPUs (AMD EPYC).", "r²SCAN DFPT Γ-point phonons with their ground state (7 atoms, 648 k-points): 36 s on 16 vCPUs (AMD EPYC).", "Together these used 16 vCPU-minutes."]}}